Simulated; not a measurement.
{"formula": "Li2TaNbO6", "space_group": "R3", "property": "point defect", "of": {"defect": "interstitial H"}, "method": {"name": "HSE06 supercell at one k-point, with the atoms relaxed from where r²SCAN left them after a search in PBEsol, and corrected for its size, with r²SCAN's changes of energy in a larger supercell of 190 atoms", "program": "VASP 6.6.1, with our DFT code for the band gap and the permittivities, and pydefect 0.10.1 for the correction", "known_error": "This sort of defect wasn't checked systematically, but donors' levels deeper than 0.1 eV were 0.3 eV from measured ones on average, and anion vacancies' 0.5 eV; those tests had no larger supercell and no relaxation in the hybrid."}, "notes": ["Charges from +1 to −1 were calculated, in a supercell of 80 atoms whose images lie 10.3 Å apart. There, at one mean-value k-point, away from Γ, VASP relaxed 22 defect structures with PBEsol, and then, with r²SCAN, the best at each charge that the defect held. A relaxation stops, often at its first step in the second functional, once it is predicted to gain under 4 meV more in the first or 8 meV in the second, and that gain is counted. One that runs out of steps may have up to 50 meV left. The size correction (after Kumagai and Oba) uses a static permittivity of 29 to 41 by axis.", "Only its likeliest places were calculated, so a lower one may have been missed. Only the nearest neighbours are listed, so longer bonds may be left out.", "The remaining notes are on the crystal's structure and ground state.", "In a wide-gap oxide of Ti, V, Nb, Ta, Mo or W, the gap in r²SCAN is typically 0 to 15% below the measured edge of absorption, by our tests."], "caution": "Some of these results are doubtful; see the notes after them.", "structure": {"cell": {"a": 5.136, "c": 13.84}, "sites": [["Li", "3a", 0, 0, 0], ["Li", "3a", 0, 0, 0.4965], ["Ta", "3a", 0, 0, 0.7152], ["Nb", "3a", 0, 0, 0.2159], ["O", "9b", 0.0456, 0.3437, 0.7814], ["O", "9b", 0.0466, 0.7029, 0.2817]], "relaxed_in": "r²SCAN", "starting_structure": "an ordered model of a disordered alloy, made by putting other elements into a structure from the Materials Project or the Crystallography Open Database and relaxing it with the learned potential PET-OMat"}, "values": {"host_band_gap_eV": 5.15, "stable_charges": [1, 0, -1], "transition_levels": [{"charges": "+1/0", "above_valence_band_eV": 4.31, "below_conduction_band_eV": 0.84}, {"charges": "0/-1", "above_valence_band_eV": 4.72, "below_conduction_band_eV": 0.43}], "capture_of_a_carrier": {"charge_before": 0, "captures": "hole", "zero_phonon_line_eV": 4.31, "relaxation_energy_eV": 1.0, "mean_phonon_energy_meV": 90, "huang_rhys_factor": 11.1, "classical_barrier_to_nonradiative_capture_eV": 2.73, "emission_peak_if_radiative_eV": 3.31, "emission_width_at_300_K_eV": 0.73}}, "ground_state": {"method": "r²SCAN", "program": "our DFT code", "energy_above_hull_meV_per_atom": 2, "magnetic_order": "none"}, "notes_on_the_results": {"notes": ["VASP then relaxed the perfect cell and four of the defect's structures in HSE06, on the same lattice. The perfect cell's atoms moved by up to 0.02 Å, which gained 0.12 eV, and the defect's structures were given the same moves beforehand. The valence-band top is the perfect cell's highest level, moved by r²SCAN's step from its k-point to the true top. The gap of 5.15 eV is HSE06's by our DFT code on r²SCAN's structure, plus the 0.05 eV by which relaxing widened it at the cell's k-point. These values leave out spin–orbit coupling, which narrows the ground state's gap by 0.07 eV.", "With r²SCAN, VASP also relaxed the states that are stable or nearly so in a larger supercell, of 190 atoms whose images lie 13.7 Å apart, and corrected them likewise. That changed their energies by 0.00 eV at +1, −0.03 eV at 0 and −0.03 eV at −1. HSE06 wasn't run in that cell, and its energies at those charges are given the same changes.", "As the Fermi level rises through the gap, the defect's charge goes from +1 to 0, then −1. (+1/0) lies 4.31 eV above the valence-band top and 0.84 eV below the conduction-band bottom. (0/−1) lies 4.72 eV above the valence-band top and 0.43 eV below the conduction-band bottom.", "Counting from the valence-band top, the study from r²SCAN's energies, in HSE06's gap of 5.10 eV on r²SCAN's structure, has (+1/0) at 4.20 eV; (0/−1) unsettled at 4.65 eV. That study's energy at a charge of 0 isn't plain r²SCAN's, whose self-interaction tends to spread a carrier. The trapped electron's energy is taken from its orbital, as calculated in the same structure without that carrier.", "At a charge of +1, it has 1 O at 1.00 Å. At a charge of 0, with one unpaired electron and 84% of the atoms' spin on one Nb, it has 1 O at 0.99 Å. At a charge of −1, it has 1 Nb at 1.68 Å and 1 Li at 1.96 Å.", "The defect's own relaxation in HSE06 gained 0.02 eV at +1, 0.02 eV at 0 and 0.01 eV at −1. With self-interaction taken out, the study in r²SCAN traps an electron 0.90 eV from the conduction-band bottom, at a charge of 0. Methods can differ by half an eV or more on such a carrier, even on one structure.", "From H₂ gas at 1000 K and 1 bar, whatever else that would form, H⁺ costs −2.67 eV with the Fermi level at the valence-band top.", "At a charge of 0 the defect can capture a hole from the valence-band top, which frees 4.31 eV. The atoms then move, by 1.7 amu^½ Å in mass-weighted distance, and give 1.00 eV to phonons, so the emission peaks at 3.31 eV. Of that relaxation, 0.32 eV is the correction for the cell's size, mostly for the ions' polarisation beyond it. The motion and its forces are only those within the cell. By the forces that set off that motion, the phonons' mean energy is 90 meV, and so the Huang–Rhys factor is 11. That makes the band 0.71 eV wide at half its height in the cold, and 0.73 eV at 300 K. The two states' parabolas cross 2.7 eV up, which is the classical barrier to capture without light. Any error in HSE06's gap passes into these energies. Stiff modes rule the phonons' mean energy, so the Huang–Rhys factor is a lower bound. In our one test, HSE06 put the emission of C in GaN 0.6 eV too low.", "In the study in r²SCAN, the last electron at a charge of −1 is bound hardly more deeply, if at all, than one that traps itself in the perfect crystal, which gains 0.50 eV with its self-interaction avoided. So it may belong or pass to the host, and that charge may not be stable. In such a compound of Nb and Ta, HSE06's gap may be too wide as well as too narrow, and the levels' depths err with it."]}, "run_times": {"this_property": ["Our DFT code, r²SCAN single point (10 atoms, 98 k-points): 5 s on 4 vCPUs (AMD EPYC).", "Our DFT code, HSE06 single point with band energies (10 atoms, 4×4×4 k-mesh, bands at 6 k-points): 18 s on 16 vCPUs (AMD EPYC).", "Our DFT code, r²SCAN single point with band energies (10 atoms, 6×6×6 k-mesh, bands at 4 k-points): 12 s on 4 vCPUs (Intel Xeon Platinum 8488C).", "Our DFT code, r²SCAN DFPT Γ-point phonons, permittivity and Born charges with their ground state (10 atoms, 98 k-points, further k-points of its own for the field's response): 14 s on 16 vCPUs (AMD EPYC).", "pydefect, finite-size charge corrections, 36 runs: 2 to 4 s each on 4 vCPUs, summing to 84 s.", "Its runs, timed or not, include those on the perfect crystal, and the semilocal search for the defect's structures."]}}